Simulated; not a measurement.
{"formula": "La2YMg", "space_group": "P4/mmm", "property": "a calculation that gave no result", "of": {"calculation": "magnetocrystalline anisotropy", "settings": {"functional": "r2SCAN", "self-consistent": false}}, "method": {"name": "magnetocrystalline anisotropy, for the crystal as relaxed in r²SCAN", "program": "dft"}, "notes": ["The remaining notes are on the crystal's structure and ground state.", "r²SCAN can give a metal moments that are too large, or that the real one lacks, and can choose the wrong order."], "caution": "The crystal's structure or ground state is in some doubt; see the notes after the results.", "structure": {"cell": {"a": 3.902, "c": 8.958}, "sites": [["La", "2g", 0, 0, 0.2702], ["Y", "1c", 0.5, 0.5, 0], ["Mg", "1d", 0.5, 0.5, 0.5]], "relaxed_in": "r²SCAN", "starting_structure": "a calculated one from the Alexandria database"}, "ground_state": {"method": "r²SCAN", "program": "dft", "energy_above_hull_meV_per_atom": 35, "magnetic_order": "antiferromagnetic"}, "notes_on_the_results": {"notes": ["The anisotropy is not settled, since the spins' response to spin–orbit coupling could not be solved.", "The remaining notes are on the crystal's structure and ground state.", "Another structure of this formula, one from Alexandria in space group I4/mmm, lies 19 meV per atom below the crystal.", "In its magnetic order, a distortion shifts atoms by up to 0.02 Å, which is averaged out in the structure that is given."]}, "run_times": {"this_calculation": ["r²SCAN single point with force-theorem magnetic anisotropy, stopped by an error, 2 runs (16 atoms, 98 k-points, spin-polarised): 2.8 to 3.1 min each on 16 vCPUs (Intel Xeon)."]}}